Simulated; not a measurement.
{"material": "monolayer MoTe₂ on Ag(111)", "family": "contacts to monolayer semiconductors", "design": {"channel": "MoTe2", "contact": "Ag", "face": null}, "system": "monolayer MoTe₂ on Ag(111)", "channel": "MoTe₂", "contact": "Ag", "contact_structure": "fcc", "contact_face": "(111)", "method": "One unstrained sheet on a slab of the contact, relaxed in r²SCAN+rVV10 by our DFT code, with 0.1 eV of Gaussian smearing, from a structure that the learned potential PET-MAD had chosen and relaxed. The Fermi level and the electrostatic potential are from r²SCAN+rVV10 single points in our DFT code. The work of separation is from r²SCAN+rVV10 single points on the whole and its two parts, in our DFT code. The free sheet's HSE06 band edges, from our DFT code, with corrections for spin–orbit coupling and the k-mesh from r²SCAN+rVV10 in VASP 6.6.1 (our patched build), are placed by the electrostatic potential at the sheet's innermost atoms. The values are the cells' weighted mean. The sheet can shift the work function even of this contact's underside, so that is taken from a single point on each bare slab, with the contact's atoms left in place, in r²SCAN+rVV10 in our DFT code. The change in the vacuum level is counted from that bare underside too, so it includes any change that the sheet makes by moving the contact's top atoms.", "check_against_measurements": {"summary": "Against published spectra of 18 monolayers on clean conductors (such as those of Bruix et al.), hole barriers were 0.20 eV off (root mean square, and 0.64 at worst), and the change from one channel to another 0.13 eV off, while three monolayer transistors' electron barriers (Xing et al. and Liu et al.) were 0.16 to 0.63 eV under the calculated ones. The change from one contact to another is much less sure: in those spectra it was 0.23 eV off, no better than predicting no change (0.20), and in devices, mostly of thicker flakes that were calculated as one sheet, it was 0.34 eV off against 0.42, a gain that rests on one laboratory's series, with only 5 of 14 large calculated changes measured at half their size or more. One more measured contact gave no result, as its relaxation didn't settle. A later comparison, with one spectrum each of MoSSe, WSSe, PtTe₂, phosphorene, arsenene and PbI₂ (such as that of Sakano et al.), was worse: their hole barriers were 0.38 eV off (0.73 for phosphorene), and a change of channel 0.41 eV, against 0.73 for predicting none. Beyond those, only the dichalcogenides of Mo and W, PtSe₂, InSe and GaSe were compared. The other properties, the metallic compounds and most of the other contacts weren't.", "properties": {"electron barrier": {"bar": "missed, with an error of 0.23 eV in a change of contact in spectra, against 0.20 for predicting no change, though it met the bar in devices and, over all the spectra, for a change of channel", "least_change_taken_as_resolved": "0.45 eV"}, "hole barrier": {"bar": "missed, with an error of 0.23 eV in a change of contact in spectra, against 0.20 for predicting no change, though it met the bar in devices and, over all the spectra, for a change of channel", "least_change_taken_as_resolved": "0.45 eV"}}, "failed": {"a barrier's change between two contacts, against spectra": "an error in a change of 0.23 eV, against a bar of 0.40 and 0.20 for predicting no change, though it beat that against devices"}}, "limits": "This is an ideal, clean and static contact to an undoped sheet, unlike a metal that is evaporated straight onto one. The free sheet's edges are moved rigidly, which leaves out the contact's screening of the gap and the mixing of their states. Barriers read from transistors can be far lower. Only pure Fe, Co and Ni have spin, and no charge density wave is looked for, though a contact's free top layer can relax into one. A thin slab's work function and the change in its vacuum level swing with its thickness, and the sheet can settle differently on each slab. Here the two slabs' changes are 0.11 eV apart (2.4% of the work function).", "caution": "Some of these results are doubtful; see the notes after them.", "definitions": "The electron barrier is the sheet's conduction edge less the Fermi level, and the hole barrier the Fermi level less its valence edge. The spacing is between the two facing planes of atoms. The work of separation parts the two without letting either relax.", "free_sheet": {"structure": "2H", "lattice_A": [3.539, 3.539], "ionisation_energy_eV": 5.079, "electron_affinity_eV": 3.703}, "values": {"electron_barrier_eV": 0.431, "hole_barrier_eV": 0.945, "work_function_of_slab_underside_eV": 4.434, "vacuum_level_change_on_adding_sheet_eV": -0.325, "rigid_work_of_separation_J_per_m2": 0.785, "spacing_between_outer_planes_A": 2.814}, "cells": [{"contact_thickness": "4 planes", "contact_strains": [0.0215, 0.0215], "area_A2": 97.61, "weight": 0.5, "values": {"electron_barrier_eV": 0.386, "hole_barrier_eV": 0.99, "work_function_of_slab_underside_eV": 4.436, "vacuum_level_change_on_adding_sheet_eV": -0.379, "rigid_work_of_separation_J_per_m2": 0.8, "spacing_between_outer_planes_A": 2.807}, "largest_force_eV_per_A": 0.034, "structure_from_learned_potential": {"cell_A": [[10.616, 0.0, 0.0], [-5.308, 9.194, 0.0], [0.0, 0.0, 27.428]], "symbols": ["Mo", "Te", "Te", "Mo", "Te", "Te", "Mo", "Te", "Te", "Mo", "Te", "Te", "Mo", "Te", "Te", "Mo", "Te", "Te", "Mo", "Te", "Te", "Mo", "Te", "Te", "Mo", "Te", "Te", "Ag", "Ag", "Ag", "Ag", "Ag", "Ag", "Ag", "Ag", "Ag", "Ag", "Ag", "Ag", "Ag", "Ag", "Ag", "Ag", "Ag", "Ag", "Ag", "Ag", "Ag", "Ag", "Ag", "Ag", "Ag", "Ag", "Ag", "Ag", "Ag", "Ag", "Ag", "Ag", "Ag", "Ag", "Ag", "Ag", "Ag", "Ag", "Ag", "Ag", "Ag", "Ag", "Ag", "Ag", "Ag", "Ag", "Ag", "Ag", "Ag", "Ag", "Ag", "Ag"], "positions_A": [[5.242, 3.585, 18.613], [5.243, 5.623, 20.414], [5.239, 5.628, 16.814], [3.468, 6.648, 18.627], [3.469, 8.693, 20.414], [3.463, 8.681, 16.816], [1.696, 9.712, 18.612], [1.701, 11.751, 20.408], [1.703, 11.752, 16.793], [8.779, 3.578, 18.614], [8.773, 5.619, 20.415], [8.788, 5.62, 16.82], [7.008, 6.648, 18.612], [7.009, 8.687, 20.408], [7.009, 8.688, 16.798], [5.24, 9.709, 18.612], [5.239, 11.747, 20.416], [5.246, 11.752, 16.819], [12.318, 3.582, 18.629], [12.318, 5.624, 20.428], [12.316, 5.624, 16.838], [10.546, 6.646, 18.628], [10.545, 8.692, 20.415], [10.542, 8.685, 16.816], [8.775, 9.711, 18.612], [8.785, 11.75, 20.414], [8.776, 11.763, 16.818], [-0.008, -0.009, 13.969], [2.847, 0.711, 13.972], [0.791, 2.833, 13.974], [-1.235, 4.968, 13.974], [-3.257, 7.08, 13.97], [5.723, 1.409, 13.977], [3.662, 3.516, 13.979], [1.634, 5.657, 13.963], [-0.392, 7.795, 13.974], [8.565, 2.133, 13.98], [6.523, 4.24, 13.981], [4.499, 6.342, 13.976], [2.469, 8.485, 13.977], [4.083, 8.015, 11.66], [-3.675, 8.723, 11.66], [-0.408, 1.65, 11.66], [8.166, 3.772, 11.66], [6.125, 5.894, 11.66], [4.492, 0.236, 11.66], [2.45, 2.357, 11.66], [0.408, 4.479, 11.66], [-1.633, 6.601, 11.66], [7.35, 0.943, 11.66], [5.308, 3.065, 11.66], [3.267, 5.186, 11.66], [1.225, 7.308, 11.66], [2.858, 6.837, 9.334], [5.716, 7.544, 9.334], [8.983, 0.472, 9.334], [6.942, 2.593, 9.334], [4.9, 4.715, 9.334], [-2.042, 8.251, 9.334], [1.225, 1.179, 9.334], [-0.817, 3.3, 9.334], [-2.858, 5.422, 9.334], [0.817, 8.958, 9.334], [4.083, 1.886, 9.334], [2.042, 4.008, 9.334], [0.0, 6.129, 9.334], [1.633, 5.658, 7.0], [4.492, 6.365, 7.0], [2.45, 8.487, 7.0], [5.716, 1.414, 7.0], [3.675, 3.536, 7.0], [-3.267, 7.072, 7.0], [0.0, 0.0, 7.0], [8.575, 2.122, 7.0], [6.533, 4.243, 7.0], [-0.408, 7.78, 7.0], [2.858, 0.707, 7.0], [0.817, 2.829, 7.0], [-1.225, 4.951, 7.0]]}, "structure_after_dft": {"cell_A": [[10.616, 0.0, 0.0], [-5.308, 9.194, 0.0], [0.0, 0.0, 27.428]], "symbols": ["Mo", "Te", "Te", "Mo", "Te", "Te", "Mo", "Te", "Te", "Mo", "Te", "Te", "Mo", "Te", "Te", "Mo", "Te", "Te", "Mo", "Te", "Te", "Mo", "Te", "Te", "Mo", "Te", "Te", "Ag", "Ag", "Ag", "Ag", "Ag", "Ag", "Ag", "Ag", "Ag", "Ag", "Ag", "Ag", "Ag", "Ag", "Ag", "Ag", "Ag", "Ag", "Ag", "Ag", "Ag", "Ag", "Ag", "Ag", "Ag", "Ag", "Ag", "Ag", "Ag", "Ag", "Ag", "Ag", "Ag", "Ag", "Ag", "Ag", "Ag", "Ag", "Ag", "Ag", "Ag", "Ag", "Ag", "Ag", "Ag", "Ag", "Ag", "Ag", "Ag", "Ag", "Ag", "Ag"], "positions_A": [[5.246, 3.582, 18.554], [5.244, 5.627, 20.342], [5.23, 5.628, 16.756], [3.465, 6.646, 18.561], [3.468, 8.697, 20.341], [3.448, 8.683, 16.757], [1.693, 9.714, 18.554], [1.699, 11.752, 20.348], [1.7, 11.75, 16.737], [8.776, 3.57, 18.555], [8.769, 5.617, 20.343], [8.792, 5.606, 16.763], [7.009, 6.642, 18.541], [7.007, 8.687, 20.328], [7.01, 8.687, 16.735], [5.237, 9.708, 18.54], [5.239, 11.743, 20.343], [5.25, 11.758, 16.761], [12.321, 3.582, 18.563], [12.317, 5.624, 20.357], [12.314, 5.624, 16.784], [10.546, 6.64, 18.564], [10.54, 8.693, 20.344], [10.544, 8.676, 16.76], [8.778, 9.711, 18.542], [8.786, 11.75, 20.343], [8.782, 11.772, 16.758], [-0.003, -0.022, 13.936], [2.836, 0.719, 13.938], [0.771, 2.825, 13.955], [-1.229, 4.982, 13.959], [-3.245, 7.092, 13.938], [5.718, 1.426, 13.947], [3.655, 3.515, 13.959], [1.638, 5.655, 13.958], [-0.386, 7.82, 13.955], [8.56, 2.117, 13.948], [6.545, 4.24, 13.947], [4.52, 6.328, 13.953], [2.478, 8.474, 13.958], [4.083, 8.015, 11.666], [-3.675, 8.723, 11.666], [-0.408, 1.65, 11.666], [8.166, 3.772, 11.666], [6.125, 5.894, 11.666], [4.492, 0.236, 11.666], [2.45, 2.357, 11.666], [0.408, 4.479, 11.666], [-1.633, 6.601, 11.666], [7.35, 0.943, 11.666], [5.308, 3.065, 11.666], [3.267, 5.186, 11.666], [1.225, 7.308, 11.666], [2.858, 6.837, 9.376], [5.716, 7.544, 9.376], [8.983, 0.472, 9.376], [6.942, 2.593, 9.376], [4.9, 4.715, 9.376], [-2.042, 8.251, 9.376], [1.225, 1.179, 9.376], [-0.817, 3.3, 9.376], [-2.858, 5.422, 9.376], [0.817, 8.958, 9.376], [4.083, 1.886, 9.376], [2.042, 4.008, 9.376], [0.0, 6.129, 9.376], [1.633, 5.658, 7.088], [4.492, 6.365, 7.088], [2.45, 8.487, 7.088], [5.716, 1.414, 7.088], [3.675, 3.536, 7.088], [-3.267, 7.072, 7.088], [0.0, 0.0, 7.088], [8.575, 2.122, 7.088], [6.533, 4.243, 7.088], [-0.408, 7.78, 7.088], [2.858, 0.707, 7.088], [0.817, 2.829, 7.088], [-1.225, 4.951, 7.088]]}}, {"contact_thickness": "5 planes", "contact_strains": [0.0215, 0.0215], "area_A2": 97.61, "weight": 0.5, "values": {"electron_barrier_eV": 0.476, "hole_barrier_eV": 0.9, "work_function_of_slab_underside_eV": 4.433, "vacuum_level_change_on_adding_sheet_eV": -0.271, "rigid_work_of_separation_J_per_m2": 0.771, "spacing_between_outer_planes_A": 2.822}, "largest_force_eV_per_A": 0.007, "structure_from_learned_potential": {"cell_A": [[10.616, 0.0, 0.0], [-5.308, 9.194, 0.0], [0.0, 0.0, 29.784]], "symbols": ["Mo", "Te", "Te", "Mo", "Te", "Te", "Mo", "Te", "Te", "Mo", "Te", "Te", "Mo", "Te", "Te", "Mo", "Te", "Te", "Mo", "Te", "Te", "Mo", "Te", "Te", "Mo", "Te", "Te", "Ag", "Ag", "Ag", "Ag", "Ag", "Ag", "Ag", "Ag", "Ag", "Ag", "Ag", "Ag", "Ag", "Ag", "Ag", "Ag", "Ag", "Ag", "Ag", "Ag", "Ag", "Ag", "Ag", "Ag", "Ag", "Ag", "Ag", "Ag", "Ag", "Ag", "Ag", "Ag", "Ag", "Ag", "Ag", "Ag", "Ag", "Ag", "Ag", "Ag", "Ag", "Ag", "Ag", "Ag", "Ag", "Ag", "Ag", "Ag", "Ag", "Ag", "Ag", "Ag", "Ag", "Ag", "Ag", "Ag", "Ag", "Ag", "Ag", "Ag", "Ag", "Ag", "Ag", "Ag", "Ag"], "positions_A": [[5.239, 3.589, 20.968], [5.24, 5.627, 22.768], [5.236, 5.631, 19.169], [3.464, 6.651, 20.982], [3.466, 8.696, 22.768], [3.46, 8.684, 19.171], [1.692, 9.716, 20.967], [1.698, 11.754, 22.763], [1.7, 11.755, 19.148], [8.775, 3.58, 20.969], [8.77, 5.622, 22.769], [8.785, 5.623, 19.176], [7.005, 6.652, 20.966], [7.006, 8.69, 22.763], [7.006, 8.691, 19.152], [5.237, 9.712, 20.966], [5.236, 11.75, 22.77], [5.243, 11.755, 19.174], [12.315, 3.587, 20.984], [12.314, 5.627, 22.784], [12.313, 5.627, 19.193], [10.543, 6.649, 20.983], [10.542, 8.694, 22.769], [10.539, 8.688, 19.171], [8.771, 9.714, 20.967], [8.782, 11.754, 22.768], [8.773, 11.767, 19.173], [-0.007, -0.008, 16.324], [2.847, 0.711, 16.327], [0.789, 2.834, 16.33], [-1.235, 4.971, 16.33], [-3.257, 7.081, 16.324], [5.722, 1.41, 16.331], [3.661, 3.515, 16.334], [1.635, 5.656, 16.322], [-0.39, 7.797, 16.329], [8.564, 2.133, 16.334], [6.524, 4.24, 16.335], [4.5, 6.34, 16.33], [2.471, 8.484, 16.332], [4.083, 8.015, 14.009], [-3.675, 8.723, 14.009], [-0.408, 1.65, 14.009], [8.166, 3.772, 14.009], [6.125, 5.894, 14.009], [4.492, 0.236, 14.009], [2.45, 2.357, 14.009], [0.408, 4.479, 14.009], [-1.633, 6.601, 14.009], [7.35, 0.943, 14.009], [5.308, 3.065, 14.009], [3.267, 5.186, 14.009], [1.225, 7.308, 14.009], [2.858, 6.837, 11.674], [5.716, 7.544, 11.674], [8.983, 0.472, 11.674], [6.942, 2.593, 11.674], [4.9, 4.715, 11.674], [-2.042, 8.251, 11.674], [1.225, 1.179, 11.674], [-0.817, 3.3, 11.674], [-2.858, 5.422, 11.674], [0.817, 8.958, 11.674], [4.083, 1.886, 11.674], [2.042, 4.008, 11.674], [0.0, 6.129, 11.674], [1.633, 5.658, 9.334], [4.492, 6.365, 9.334], [2.45, 8.487, 9.334], [5.716, 1.414, 9.334], [3.675, 3.536, 9.334], [-3.267, 7.072, 9.334], [0.0, 0.0, 9.334], [8.575, 2.122, 9.334], [6.533, 4.243, 9.334], [-0.408, 7.78, 9.334], [2.858, 0.707, 9.334], [0.817, 2.829, 9.334], [-1.225, 4.951, 9.334], [0.408, 4.479, 7.0], [3.267, 5.186, 7.0], [1.225, 7.308, 7.0], [4.492, 0.236, 7.0], [2.45, 2.357, 7.0], [6.125, 5.894, 7.0], [4.083, 8.015, 7.0], [7.35, 0.943, 7.0], [5.308, 3.065, 7.0], [-1.633, 6.601, 7.0], [-3.675, 8.723, 7.0], [-0.408, 1.65, 7.0], [8.166, 3.772, 7.0]]}, "structure_after_dft": {"cell_A": [[10.616, 0.0, 0.0], [-5.308, 9.194, 0.0], [0.0, 0.0, 29.784]], "symbols": ["Mo", "Te", "Te", "Mo", "Te", "Te", "Mo", "Te", "Te", "Mo", "Te", "Te", "Mo", "Te", "Te", "Mo", "Te", "Te", "Mo", "Te", "Te", "Mo", "Te", "Te", "Mo", "Te", "Te", "Ag", "Ag", "Ag", "Ag", "Ag", "Ag", "Ag", "Ag", "Ag", "Ag", "Ag", "Ag", "Ag", "Ag", "Ag", "Ag", "Ag", "Ag", "Ag", "Ag", "Ag", "Ag", "Ag", "Ag", "Ag", "Ag", "Ag", "Ag", "Ag", "Ag", "Ag", "Ag", "Ag", "Ag", "Ag", "Ag", "Ag", "Ag", "Ag", "Ag", "Ag", "Ag", "Ag", "Ag", "Ag", "Ag", "Ag", "Ag", "Ag", "Ag", "Ag", "Ag", "Ag", "Ag", "Ag", "Ag", "Ag", "Ag", "Ag", "Ag", "Ag", "Ag", "Ag", "Ag", "Ag"], "positions_A": [[5.245, 3.587, 20.914], [5.242, 5.632, 22.704], [5.228, 5.633, 19.113], [3.462, 6.652, 20.922], [3.465, 8.701, 22.703], [3.445, 8.688, 19.114], [1.689, 9.718, 20.914], [1.697, 11.756, 22.711], [1.699, 11.755, 19.095], [8.774, 3.573, 20.916], [8.767, 5.62, 22.706], [8.79, 5.609, 19.12], [7.007, 6.647, 20.902], [7.005, 8.691, 22.692], [7.008, 8.692, 19.094], [5.236, 9.712, 20.901], [5.238, 11.748, 22.706], [5.249, 11.762, 19.118], [12.32, 3.588, 20.924], [12.315, 5.628, 22.722], [12.312, 5.628, 19.141], [10.544, 6.643, 20.925], [10.537, 8.696, 22.707], [10.54, 8.68, 19.117], [8.775, 9.716, 20.904], [8.785, 11.754, 22.706], [8.781, 11.778, 19.116], [-0.003, -0.023, 16.282], [2.835, 0.72, 16.284], [0.77, 2.826, 16.296], [-1.229, 4.984, 16.298], [-3.245, 7.092, 16.283], [5.718, 1.425, 16.29], [3.654, 3.515, 16.298], [1.637, 5.655, 16.294], [-0.386, 7.82, 16.296], [8.561, 2.117, 16.291], [6.545, 4.24, 16.29], [4.52, 6.327, 16.295], [2.479, 8.473, 16.298], [4.083, 8.015, 13.996], [-3.675, 8.723, 13.996], [-0.408, 1.65, 13.996], [8.166, 3.772, 13.996], [6.125, 5.894, 13.996], [4.492, 0.236, 13.996], [2.45, 2.357, 13.996], [0.408, 4.479, 13.996], [-1.633, 6.601, 13.996], [7.35, 0.943, 13.996], [5.308, 3.065, 13.996], [3.267, 5.186, 13.996], [1.225, 7.308, 13.996], [2.858, 6.837, 11.692], [5.716, 7.544, 11.692], [8.983, 0.472, 11.692], [6.942, 2.593, 11.692], [4.9, 4.715, 11.692], [-2.042, 8.251, 11.692], [1.225, 1.179, 11.692], [-0.817, 3.3, 11.692], [-2.858, 5.422, 11.692], [0.817, 8.958, 11.692], [4.083, 1.886, 11.692], [2.042, 4.008, 11.692], [0.0, 6.129, 11.692], [1.633, 5.658, 9.389], [4.492, 6.365, 9.389], [2.45, 8.487, 9.389], [5.716, 1.414, 9.389], [3.675, 3.536, 9.389], [-3.267, 7.072, 9.389], [0.0, 0.0, 9.389], [8.575, 2.122, 9.389], [6.533, 4.243, 9.389], [-0.408, 7.78, 9.389], [2.858, 0.707, 9.389], [0.817, 2.829, 9.389], [-1.225, 4.951, 9.389], [0.408, 4.479, 7.093], [3.267, 5.186, 7.093], [1.225, 7.308, 7.093], [4.492, 0.236, 7.093], [2.45, 2.357, 7.093], [6.125, 5.894, 7.093], [4.083, 8.015, 7.093], [7.35, 0.943, 7.093], [5.308, 3.065, 7.093], [-1.633, 6.601, 7.093], [-3.675, 8.723, 7.093], [-0.408, 1.65, 7.093], [8.166, 3.772, 7.093]]}}], "notes_on_the_results": {"notes": ["some of the sheet's atoms lie about a bond's length from the contact's, so mixed states may lie in its gap"]}, "run_times": ["starting structure from the learned potential PET-MAD, 2 runs (79 to 92 atoms): 21 to 27 s each on 16 vCPUs (AMD EPYC, Intel Xeon).", "r²SCAN+rVV10 relaxation in our DFT code, 2 runs (79 to 92 atoms): 510 to 1,309 s each on 16 vCPUs (Intel Xeon).", "r²SCAN+rVV10 single point in our DFT code, 2 runs (79 to 92 atoms): 201 to 233 s each on 60 vCPUs (AMD EPYC).", "r²SCAN+rVV10 single points on the whole and its two parts in our DFT code, 2 runs (79 to 92 atoms): 142 to 307 s each on 16 vCPUs (AMD EPYC, Intel Xeon).", "single point in r²SCAN+rVV10, in our DFT code, 2 runs (52 to 65 atoms): 84 to 92 s each on 16 vCPUs (AMD EPYC)."]}